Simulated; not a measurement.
{"series": "IrH(PF3)2*, on the clean faces of conductors", "what_changes": "the face", "about": "These values are gathered from the members' own records, and the series may have further members that aren't given here. A pair of members is compared in the methods that have both. The methods disagree on it if two put it in opposite orders, each by more than any stated margin, and it's otherwise too close to tell if one is within that margin. Signs are counted likewise. A percentage is null where the mean size is within the margin. Agreement between methods doesn't show that they're right.", "quantities": [{"quantity": "the energy of Ir(solid) + 6 HF(g) + 2 PH3(g) → IrH(PF3)2* + 5.5 H2(g), in eV", "methods_and_checks": ["Plane-wave PAW DFT. rev-vdW-DF2 made the structures and vibrations, from starts that learned potentials proposed, and r²SCAN+rVV10, optB88-vdW and RPBE are single points on those structures. optB88-vdW is close kin to rev-vdW-DF2, so their agreement shows little, and RPBE has no dispersion, so it binds large fragments too weakly. A star marks what is adsorbed. Each fragment is alone in its cell on a clean face, where a film that grows is crowded and rough. Energies are electronic, with no zero-point energy unless they say so. Against 9 binding energies of H, O and small molecules on Ru, Rh and Ir, derived from measurements, the mean absolute error was 0.33 eV (29% of the mean size) in rev-vdW-DF2, 0.49 (43%) in r²SCAN+rVV10, 0.33 (29%) in optB88-vdW and 0.29 (25%) in RPBE. In rev-vdW-DF2, all of them were too strong. RPBE's error is mostly that of NH₃ and two alkanes, which it binds too weakly or not at all. In rev-vdW-DF2, 7 differences between them of over 0.2 eV (0.61 on average) were 25% off, and 100% had the right sign. So rev-vdW-DF2 missed our pass mark (0.2 eV and 25%, with differences under 50% off and 85% right in sign). Trends between faces are barely tested. No measured case had a halogen, a precursor or a large ligand, or was on Mo or a compound. In all 26 whole reactions that were checked against tabulated enthalpies (of metal halides, carbonyls and RuO₄), all four methods put the way from the gaseous precursor to the film too far uphill, by a mean 1.6 to 1.9 eV a molecule (47% to 57% of the mean size). Their spread doesn't show this error, and how it's shared among the steps is unknown."], "members": [{"member": "Ir(111)", "note": "In DFT 1 of its 5 starts didn't stay whole, and the lowest of those became IrH(PF3)* + PF3*, so this minimum may be a high and short-lived one, whose energy is no guide to how strongly the face binds it.", "rev-vdW-DF2": -5.42, "r²SCAN+rVV10": -6.32, "optB88-vdW": -5.75, "RPBE": -3.7}, {"member": "IrAl(110)", "rev-vdW-DF2": -5.5, "r²SCAN+rVV10": -6.3, "optB88-vdW": -5.82, "RPBE": -3.93}, {"member": "IrSi(011)", "rev-vdW-DF2": -5.87, "r²SCAN+rVV10": -6.96, "optB88-vdW": -6.07, "RPBE": -4.25}], "agreement": {"margin": 0.05, "all methods but RPBE": {"on_each_member's_sign": {"agree": 3, "disagree": 0}, "on_each_pair's_order": {"agree": 2, "disagree": 0, "too_close_to_tell": 1}}, "all methods": {"on_each_member's_sign": {"agree": 3, "disagree": 0}, "on_each_pair's_order": {"agree": 2, "disagree": 0, "too_close_to_tell": 1}}, "r²SCAN+rVV10 against rev-vdW-DF2": {"on_each_member's_sign": {"agree": 3, "disagree": 0}, "on_each_pair's_order": {"agree": 2, "disagree": 0, "too_close_to_tell": 1}, "mean_difference": -0.93, "mean_absolute_difference_as_percent_of_the_mean_size": 16.6, "mean_absolute_difference_in_changes_between_members_as_percent_of_their_mean_size": 64.4}, "optB88-vdW against rev-vdW-DF2": {"on_each_member's_sign": {"agree": 3, "disagree": 0}, "on_each_pair's_order": {"agree": 3, "disagree": 0}, "mean_difference": -0.283, "mean_absolute_difference_as_percent_of_the_mean_size": 5.1, "mean_absolute_difference_in_changes_between_members_as_percent_of_their_mean_size": 28.9}, "RPBE against rev-vdW-DF2": {"on_each_member's_sign": {"agree": 3, "disagree": 0}, "on_each_pair's_order": {"agree": 3, "disagree": 0}, "mean_difference": 1.64, "mean_absolute_difference_as_percent_of_the_mean_size": 29.2, "mean_absolute_difference_in_changes_between_members_as_percent_of_their_mean_size": 33.3}}}]}